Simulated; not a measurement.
{"material": "amorphous Si₈₇Ca₁₃ oxynitride with 66% N", "nominal_atomic_percent": {"Ca": 5.4, "N": 38.57, "O": 19.87, "Si": 36.16}, "how_its_cells_were_made": "The learned potential PET-MAD-S 1.6 cooled 6 melts of about 100 atoms (starting temperature 3200 to 4100 K) at 70 to 90 K/ps, with its pressure corrected to DFT's, to 45% of their starting temperature, and then to 300 K in a few ps. VASP, in r²SCAN+rVV10 without spin, then relaxed each glass's atoms and volume at 0 K. Springs kept the hot anions from pairing. So fast a quench leaves more disorder than a real glass has, and the composition may really crystallise or unmix.", "cell": "Number 2 of 6. One cell's values scatter about the glass's.", "atoms_in_the_cell": {"Ca": 6, "N": 40, "O": 20, "Si": 37}, "structure": {"method": "A learned potential's quench, last relaxed in r²SCAN+rVV10 by our DFT code.", "cubic_cell_side_angstrom": 10.742, "positions_angstrom": {"Ca": [[8.62, 5.9, 10.01], [4.23, 3.04, 3.21], [0.88, 2.01, 9.17], [6.45, 0.86, 1.38], [7.21, 0.59, 6.49], [10.42, 0.56, 1.15]], "N": [[8.66, 9.77, 7.51], [5.15, 5.3, 4.69], [3.74, 0.16, 9.95], [5.11, 6.9, 6.75], [8.64, 4.76, 1.55], [3.06, 8.69, 6.78], [8.52, 7.52, 1.15], [4.1, 3.97, 6.81], [8.7, 1.61, 4.07], [7.33, 3.72, 9.4], [9.66, 2.58, 10.46], [4.5, 4.75, 9.52], [4.94, 1.21, 7.45], [3.98, 1.04, 1.85], [6.59, 2.91, 2.65], [9.69, 9.59, 10.27], [9.92, 9.73, 4.03], [6.78, 5.94, 2.71], [1.32, 2.87, 6.57], [6.78, 10.63, 4.03], [6.17, 2.74, 5.45], [7.19, 9.42, 10.27], [9.51, 2.65, 7.76], [2.34, 5.63, 6.12], [2.88, 9.11, 1.4], [1.63, 8.34, 4.14], [10.57, 7.82, 6.0], [0.56, 1.64, 4.39], [1.8, 4.13, 8.68], [8.39, 10.41, 1.83], [1.62, 10.65, 5.63], [1.14, 6.85, 2.2], [9.44, 6.67, 3.83], [3.47, 1.98, 5.07], [7.98, 4.28, 4.69], [2.7, 5.72, 0.17], [3.86, 9.8, 4.02], [10.28, 5.18, 6.36], [5.28, 9.23, 8.47], [1.56, 8.95, 9.4]], "O": [[1.2, 6.89, 7.98], [0.12, 6.9, 10.48], [5.57, 9.5, 6.0], [5.98, 8.03, 3.95], [5.9, 4.54, 0.76], [5.21, 7.4, 10.73], [7.92, 7.36, 6.51], [6.86, 5.02, 6.98], [3.58, 7.24, 8.89], [5.27, 2.22, 10.5], [1.53, 0.0, 2.82], [9.65, 7.6, 8.53], [7.92, 0.98, 9.15], [10.42, 4.09, 4.07], [0.43, 4.6, 0.7], [6.84, 7.02, 8.84], [1.48, 0.46, 0.06], [10.31, 2.57, 2.12], [3.89, 6.91, 2.93], [2.79, 2.84, 0.02]], "Si": [[1.12, 6.08, 0.77], [10.56, 8.04, 4.27], [4.62, 2.38, 6.24], [8.4, 10.63, 3.51], [8.43, 9.11, 0.76], [0.78, 6.41, 6.49], [2.42, 4.12, 7.13], [4.1, 5.57, 6.08], [5.82, 3.77, 10.06], [9.88, 3.66, 0.98], [6.98, 4.41, 1.95], [10.14, 2.55, 3.72], [4.69, 0.09, 8.58], [8.42, 10.14, 9.13], [8.53, 2.58, 9.18], [0.62, 10.69, 4.21], [5.56, 9.54, 4.36], [2.34, 7.99, 8.22], [2.44, 7.75, 2.62], [4.74, 8.52, 6.99], [5.41, 6.59, 3.49], [1.88, 1.65, 5.46], [10.53, 3.56, 6.92], [3.81, 1.57, 0.25], [4.1, 6.33, 10.14], [6.09, 8.29, 9.67], [3.15, 10.45, 2.53], [8.44, 6.42, 2.37], [2.39, 9.88, 10.63], [10.69, 8.3, 9.66], [2.59, 9.33, 5.23], [6.7, 6.59, 7.26], [6.51, 4.45, 5.51], [9.44, 5.19, 4.77], [9.21, 8.24, 7.06], [7.36, 2.68, 4.13], [2.87, 4.29, 9.94]]}}, "density": {"method": "The volume that VASP's r²SCAN+rVV10 gave after the learned potential's quench.", "known_error": "It was 4% from the measured density (root mean square) in 45 oxide glasses and dense films.", "g_per_cm3": 2.89}, "thermal_conductivity": {"method": "Calculated by the harmonic theory of Allen and Feldman, in r²SCAN+rVV10 without spin, by our plane-wave PAW DFT code. That relaxed the cell's atoms again at its volume, to 0.003 eV/Å, and found its force constants by perturbation theory, at 500 eV and Γ. They were interpolated to 4×4×4 wavevectors, with the long-ranged forces of the Born charges. A mode's diffusivity sums its couplings to the others by the heat flux, and we gave that sum's delta function a Gaussian's standard deviation of 1.6 meV, which is four spacings of the lower half of the modes. The modes have Bose–Einstein statistics, and the structure is frozen at every temperature. Anharmonicity, the long free paths of sound waves, any electrons' heat and a film's interfaces are left out.", "known_error": "It usually reads low, and it failed its check on films. For about 55 bulk oxide glasses at room temperature, it gave a median 0.8 of the measured value, and 0.65 to 1.1 for eight in ten. About a quarter of those were measured as diffusivities, which we multiplied by our own heat capacities. For 19 oxide and nitride films the median was 0.8 too, but that range was 0.5 to 1.6, and it predicted the changes between one laboratory's films no better than assuming none. In–Zn and In–Ga–Zn oxides read 0.45 to 0.75, and no oxide of Hf or Zr could be checked. Other temperatures are nearly unchecked, and the cold values can be much lower still, as Si₃N₄'s was at 100 K.", "at_300_k_w_per_m_k": 1.19, "along_x_y_and_z_at_300_k_w_per_m_k": [1.2, 1.29, 1.07], "by_temperature_w_per_m_k": {"100 K": 0.478, "150 K": 0.738, "200 K": 0.934, "250 K": 1.08, "300 K": 1.19, "400 K": 1.33, "500 K": 1.42, "600 K": 1.47}}, "dielectric_response": {"method": "Perturbation theory in r²SCAN+rVV10 by our DFT code, on a shifted 2×2×2 mesh, with the ions' part from the harmonic modes at Γ. One soft mode can dominate that part in a cell.", "known_error": "These weren't themselves checked against measurements. In 356 oxide cells both constants were a median 2% above those of a method in VASP, whose static constant erred by about 25% against measured oxides. That one was 1.6 to 1.8 times too high for five of nine films with much La or Zr, and only 0.4 to 0.6 of the four highest measured constants, those of Nb₂O₅, SrTa₂O₆, LaLuO₃ and a bismuth borate.", "electronic_dielectric_constant": 3.6, "static_dielectric_constant": 8.68, "mean_born_charges_e": {"Ca": 2.4, "N": -2.36, "O": -1.99, "Si": 3.23}}, "run_times": ["r²SCAN+rVV10 relaxation, perturbation theory with a field and Allen–Feldman sums in our DFT code (103 atoms): 428 s on 16 vCPUs (AMD EPYC)."]}